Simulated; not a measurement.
{"formula": "NdBi2O4Br", "space_group": "P4/mmm", "property": "band gap under pressure", "method": {"name": "r²SCAN, from cells of slightly less and more volume with the shape and atoms relaxed, at 0 K", "program": "our DFT code", "known_error": "In our tests of r²SCAN on nine mostly stiff crystals without moments, the gap's dE/d ln V was on average 1.0 eV from the measured one and its dE/dP 7 meV per GPa, though a soft crystal's error per GPa can be many times that; none of those tests used our PAW files with 4f in the core."}, "notes": ["With 4f held in the core, the band edges are those of the other electrons, and the real crystal may have a 4f level between them.", "The slopes leave out spin–orbit coupling, which can change them.", "The remaining notes are on the crystal's structure and ground state.", "Nd is calculated as trivalent, with its 4f electrons held in the core, so their moment and levels are left out. Its PAW file is pslibrary's, regenerated with an added f projector that was set by agreement with VASP.", "The gap in r²SCAN is typically 20 to 30% too narrow, by our tests.", "With spin–orbit coupling a gap in r²SCAN is usually too narrow, so it needn't be nearer the real one than the gap without.", "The ground state's values with spin–orbit coupling are our DFT code's without it, plus the changes that VASP finds in r²SCAN, since our DFT code can't add it with our PAW files that hold 4f electrons in the core."], "caution": "The crystal's structure or ground state is in some doubt; see the notes after the results.", "values": {"gap_slope_with_pressure_meV_per_GPa": -42.3, "gap_slope_with_log_volume_eV": 2.67, "least_direct_gap_slope_with_log_volume_eV": 2.21, "hydrostatic_bulk_modulus_GPa": 63.0}, "structure": {"cell": {"a": 3.945, "c": 9.344}, "sites": [["Nd", "1a", 0, 0, 0], ["Bi", "2h", 0.5, 0.5, 0.272], ["O", "4i", 0, 0.5, 0.1571], ["Br", "1b", 0, 0, 0.5]], "relaxed_in": "r²SCAN", "starting_structure": "a measured one from the Crystallography Open Database"}, "ground_state": {"method": "r²SCAN", "program": "our DFT code", "energy_above_hull_meV_per_atom": 0, "band_gap_eV": 1.66, "band_gap_with_spin_orbit_eV": 1.49, "magnetic_order_without_4f_moments": "none"}, "notes_on_the_results": {"notes": ["With 2% less and more volume (steps of 0.02 in ln V), and the shape and atoms relaxed, the pressure changes by +1.33 and −1.19 GPa, which is a bulk modulus of 63.0 GPa. Each 1% of volume changes a by 0.17% and c by 0.65%.", "The r²SCAN gap changes by −54 meV when squeezed and by +52 meV when stretched, so dE/d ln V is 2.67 eV and dE/dP is −42.3 meV per GPa.", "The least direct gap changes by −46 meV when squeezed and by +42 meV when stretched, so its dE/d ln V is 2.21 eV and its dE/dP is −35.1 meV per GPa.", "The remaining notes are on the crystal's structure and ground state.", "The ground state's band edges weren't searched for again with spin–orbit coupling, so its gap with that may be too wide."]}, "run_times": {"this_property": ["Our DFT code, r²SCAN relaxation in a fixed cell, 5 runs (8 atoms, 256 k-points): from 11 s (1 step) to 25 s (4 steps) on 4 vCPUs (AMD EPYC), summing to 90 s.", "Our DFT code, r²SCAN single point with band energies, 3 runs (8 atoms, 64 k-points, bands at 24 k-points): 7 to 8 s each on 4 vCPUs (AMD EPYC), summing to 23 s.", "Together these used 7.5 vCPU-minutes."]}}